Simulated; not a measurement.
{"formula": "Ni12Zn3Ga", "space_group": "P4/mmm", "property": "relaxed structure and formation energy", "method": {"name": "r²SCAN", "program": "dft", "known_error": "On magnetic metals in our tests, it missed measured formation enthalpies by 0.08 eV per atom and volumes by 2% on average. Its competing phases and elements may have used any of our builds. Put on one zero, their energies agreed within 0.13 meV per atom in nine of ten, but about one magnetic run in fifty ended in another state."}, "notes": ["A learned potential took the relaxation's first steps, and DFT finished it. No distortion of lower symmetry was looked for, except any that an order of spins or orbitals brings, so the crystal may be unstable against one.", "The hull is built from a list of measured and predicted phases of these elements, in the same method. Most of those were relaxed by a learned potential and then loosely by DFT, which in a few left the potential's cell as it was.", "In our tests the cohesive energies of 22 transition metals missed by 0.4 eV per atom on average, and a compound carries its elements' errors in proportion.", "The states at the Fermi level are averaged over about 0.1 eV.", "A label such as Ni1 counts that element's sites, in the structure's order.", "The formation energy is relative to ferromagnetic fcc Ni, hcp Zn and α-Ga.", "Our list of phases has no other structure of this formula, so none was compared.", "r²SCAN can give a metal moments that are too large, or that the real one lacks, and can choose the wrong order."], "values": {"formation_energy_eV_per_atom": -0.147, "energy_above_hull_meV_per_atom": 18, "cohesive_energy_eV_per_atom": 4.09, "band_gap_eV": 0.0, "states_at_fermi_level_per_eV_per_atom": 0.63, "unenhanced_sommerfeld_coefficient_mJ_per_K2_per_mol_of_atoms": 1.49, "density_g_per_cm3": 9.12, "volume_Å3_per_atom": 11.04, "magnetic_order": "ferromagnetic", "kind_of_order_is_decided_in_this_method": true, "net_moment_μB_per_formula_unit": 5.37, "dimensions_of_bonding": 3, "is_polar": false, "nearest_neighbours_Å": {"Ni–Ga": 2.5, "Ni–Ni": 2.5, "Ni–Zn": 2.5}, "neighbours": {"Ni1, Ni3 and Ni4": "8 Ni at 2.50 Å and 4 Zn at 2.50 Å [cuboctahedron]", "Ni2": "8 Ni at 2.50 Å and 4 Ga at 2.50 Å [cuboctahedron]", "Ni5": "8 Ni at 2.50 Å, 2 Ga at 2.50 Å and 2 Zn at 2.50 Å [cuboctahedron]", "Zn1 and Zn2": "12 Ni at 2.50 Å [cuboctahedron]", "Ga": "12 Ni at 2.50 Å [cuboctahedron]"}, "shortest_distances_of_other_pairs_Å": {"Zn–Zn": 3.52, "Zn–Ga": 3.54, "Ga–Ga": 3.54}, "lowest_mixture_of_other_formulas": [{"formula": "NiZn", "space_group": "P4/mmm", "share_of_atoms": 0.375, "formation_energy_eV_per_atom": -0.254, "structure_is_from": "the Materials Project"}, {"formula": "Ni", "share_of_atoms": 0.375}, {"formula": "Ni3Ga", "space_group": "Pm-3m", "share_of_atoms": 0.25, "formation_energy_eV_per_atom": -0.278, "structure_is_from": "the Materials Project"}], "energy_above_that_mixture_meV_per_atom": 18}, "structure": {"cell": {"a": 3.536, "c": 14.119}, "sites": [["Ni", "1a", 0, 0, 0], ["Ni", "1b", 0, 0, 0.5], ["Ni", "2g", 0, 0, 0.2499], ["Ni", "4i", 0, 0.5, 0.1248], ["Ni", "4i", 0, 0.5, 0.375], ["Zn", "1c", 0.5, 0.5, 0], ["Zn", "2h", 0.5, 0.5, 0.2496], ["Ga", "1d", 0.5, 0.5, 0.5]], "relaxed_in": "r²SCAN", "before_relaxation": {"source": "a calculated one from the Alexandria database", "space_group": "P4/mmm", "cell": {"a": 3.582, "c": 14.292}, "sites": [["Ni", "1a", 0, 0, 0], ["Ni", "1b", 0, 0, 0.5], ["Ni", "2g", 0, 0, 0.2501], ["Ni", "4i", 0, 0.5, 0.1249], ["Ni", "4i", 0, 0.5, 0.3752], ["Zn", "1c", 0.5, 0.5, 0], ["Zn", "2h", 0.5, 0.5, 0.2498], ["Ga", "1d", 0.5, 0.5, 0.5]]}}, "notes_on_the_results": {"notes": ["The relaxed crystal is itself among the listed phases, one from Alexandria."]}, "run_times": {"relaxation_and_ground_state": ["The learned potential PET-OMat, first guess at the structure, which DFT may not use (16 atoms): 12 s on 4 vCPUs (AMD EPYC).", "r²SCAN single point, 15 runs (16 atoms): from 16 s (256 k-points, light settings) to 2.0 min (256 k-points, spin-polarised, light settings) on 4 vCPUs, summing to 12 min.", "r²SCAN single point, 18 runs (spin-polarised): from 25 s to 1.8 min (both of those: 32 atoms, 128 k-points, light settings) on 16 vCPUs, summing to 13 min.", "r²SCAN relaxation (16 atoms, 256 k-points, spin-polarised, 5 steps): 29 s on 16 vCPUs (AMD EPYC).", "r²SCAN single point, 2 runs (16 atoms, 256 k-points, spin-polarised, light settings): 1.7 to 2.0 min each on 4 vCPUs (AMD EPYC).", "r²SCAN single point with band energies (16 atoms, 1,176 k-points, bands at 141 k-points, spin-polarised): 48 s on 16 vCPUs (AMD EPYC).", "Together these used 4.9 vCPU-hours."]}}